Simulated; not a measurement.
{"formula": "V5W2Mo", "space_group": "I4/mmm", "property": "orbital make-up of the electronic states", "method": {"name": "r²SCAN, with Löwdin's projections of the states", "program": "our DFT code", "known_error": "In our tests on 61 crystals, our DFT code and VASP agreed within 0.05 eV on a centre and 1 point on a share nine times in ten, but another choice of orbitals often changes a share by 10 to 60% of itself, and typically moves a centre by 0.1 eV, or by 0.3 for an early metal's d and 0.7 for a metal's p."}, "notes": ["Our DFT code projects the states on free atoms' orbitals, made orthogonal by Löwdin's method, and our own script averages over energy, so counts and shares are approximate.", "A shell's centre is the mean energy of the middle 80% of its filled states, over all its element's atoms, and its marks are the means around their 10% and 90% points. Its count includes its share of the bonds, so a formally empty shell has one too.", "Energies are from the Fermi level, and states are counted down to −17 eV. A shell may have gaps between its marks, so its centre is a mean and needn't be a level. Weight in a distant band can pull a mark far out, and the centre too.", "Densities of states are of both spins, and are converged to about 5%, except beside narrow peaks and in dips. Those at the Fermi level are averaged over about 0.1 eV, so beside a steep edge they take in its tail.", "The rest of the states lies in shells that aren't named, such as most elements' outer s, or in no orbital, as between the atoms. Most metals' empty p shells aren't projected on, so their neighbours' counts and shares take in part of that weight.", "These states are calculated without spin–orbit coupling, which would split W 5d.", "The remaining notes are on the crystal's structure and ground state.", "r²SCAN can give a metal moments that are too large, or that the real one lacks, and can choose the wrong order."], "caution": "The crystal's structure or ground state is in some doubt; see the notes after the results.", "values": {"filled_shells": {"V 3d": {"electrons_per_atom": 3.9, "centre_eV": -1.5, "lower_mark_eV": -3.4, "upper_mark_eV": -0.3}, "W 5d": {"electrons_per_atom": 5.1, "centre_eV": -2.23, "lower_mark_eV": -4.0, "upper_mark_eV": -0.5}, "Mo 4d": {"electrons_per_atom": 5.4, "centre_eV": -2.09, "lower_mark_eV": -3.7, "upper_mark_eV": -0.7}}, "states_at_the_fermi_level_per_eV_per_atom": 1.06, "mean_states_per_eV_per_atom_in_ranges_from_the_fermi_level": {"−1.5 to 0 eV": 1.45, "−0.3 to 0 eV": 1.26, "0 to 0.3 eV": 0.81, "0 to 1.5 eV": 0.58}, "shares_at_the_fermi_level_percent": {"V 3d": 65, "W 5d": 15, "Mo 4d": 6, "the rest": 13}, "states_at_the_fermi_level_per_eV_per_atom_of_its_element": {"V 3d": 1.11, "W 5d": 0.65, "Mo 4d": 0.5}}, "structure": {"cell": {"a": 4.311, "c": 12.164}, "sites": [["V", "2a", 0, 0, 0], ["V", "8g", 0, 0.5, 0.1236], ["W", "4e", 0, 0, 0.2469], ["Mo", "2b", 0, 0, 0.5]], "relaxed_in": "r²SCAN", "starting_structure": "a calculated one from the Alexandria database"}, "ground_state": {"method": "r²SCAN", "program": "our DFT code", "energy_above_hull_meV_per_atom": 10, "magnetic_order": "antiferromagnetic", "kind_of_order_is_decided_in_this_method": false}, "notes_on_the_results": {"notes": ["Within 1.5 eV of the Fermi level the density of states, per eV and atom and averaged over about 0.1 eV, is highest (1.87) at −0.50 eV. It stays above half of that from −2.18 to +0.08 eV, which reaches beyond those 1.5 eV. Within 1.5 eV of the Fermi level it is lowest (0.45) at +0.85 eV.", "The remaining notes are on the crystal's structure and ground state.", "The magnetic order is undecided, since the lowest states are too close to rank with confidence.", "In its magnetic order, a distortion strains the crystal by up to 0.3%, which is averaged out in the structure that is given."]}, "run_times": {"this_property": ["Our DFT code, r²SCAN single point with density of states, 2 runs (16 atoms, 2,048-point k-mesh for the density of states, spin-polarised): 5.2 min (1,183 k-points) and 7.5 min (405 k-points) on 16 vCPUs (AMD EPYC)."]}}